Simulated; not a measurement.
{"formula": "Li2SrCdCl6", "space_group": "C2/c", "property": "effective masses", "method": {"name": "r²SCAN+rVV10 without spin–orbit coupling or phonons, as the bare bands' conductivity masses, averaged over each edge's carriers at 300 K", "program": "The DFT code and BoltzTraP2 26.3.1", "known_error": "We have no test on bands as narrow as its holes', whose masses depend strongly on the functional, and whose real carriers often hop as small polarons, while in our tests the electrons' masses of 12 semiconductors were 8% off HSE06's."}, "notes": ["A carrier's mass is the harmonic mean over directions.", "The distance to the next band is the least at one k-point, among the states within 0.1 eV of the edge.", "Coordinates of k are in the reciprocal axes of the conventional cell.", "The remaining notes are on the crystal's structure and ground state.", "The gap of a halide in r²SCAN+rVV10 is typically 25 to 35% too narrow, by our tests."], "structure": {"cell": {"a": 12.127, "b": 11.896, "c": 7.016, "beta": 100.7}, "sites": [["Li", "8f", 0.1774, 0.0813, 0.2998], ["Sr", "4e", 0, 0.4002, 0.25], ["Cd", "4e", 0, 0.7877, 0.25], ["Cl", "8f", 0.1223, 0.2342, 0.0898], ["Cl", "8f", 0.1201, 0.4026, 0.6447], ["Cl", "8f", 0.1395, 0.084, 0.6193]], "relaxed_in": "r²SCAN+rVV10", "starting_structure": "a calculated one from the Alexandria database"}, "values": {"electron_mass_mₑ": 0.65, "electron_masses_by_direction_mₑ": {"at 2° from [10−1]": 0.54, "along b": 0.72, "at 25° from the normal to the ab plane": 0.74}, "electron_density_of_states_mass_mₑ": 0.63, "effective_density_of_conduction_states_at_300_K_per_cm3": 1.3e+19, "conduction_bottom_at": "Γ", "distance_to_the_next_conduction_band_eV": 0.52, "hole_mass_mₑ": 4.9, "hole_masses_by_direction_mₑ": {"at 10° from the normal to the bc plane": 2.3, "at 10° from c": 10, "along b": 13}, "hole_density_of_states_mass_mₑ": 12, "effective_density_of_valence_states_at_300_K_per_cm3": 1e+21, "valence_top_at": "near k = (0.77, 0.02, −0.38)", "distance_to_the_next_valence_band_eV": 0.0}, "ground_state": {"method": "r²SCAN+rVV10", "program": "dft", "energy_above_hull_meV_per_atom": 63, "magnetic_order": "none"}, "run_times": {"this_property": ["r²SCAN+rVV10 single point with band energies, 6 runs (20 atoms, 24 k-points): from 12 s (bands at 39 k-points) to 47 s (bands at 320 k-points) on 16 vCPUs, summing to 3.3 min.", "r²SCAN+rVV10 single point with band energies (20 atoms, 24 k-points, bands at 1 k-point): 20 s on 4 vCPUs (Intel Xeon).", "BoltzTraP2, band interpolation and Boltzmann transport (20 atoms, 10 bands, 715 irreducible k-points): 26 s on 4 vCPUs (AMD EPYC).", "Together these used 56 vCPU-minutes."]}}